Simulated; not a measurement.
{"formula": "Fe2Ni9Zn", "space_group": "P4/mmm", "property": "Bader charges", "method": {"name": "r²SCAN, with Bader's analysis of the density", "program": "our DFT code", "known_error": "In our tests on over 100 crystals, our DFT code's and VASP's mean charges of an element differed by 0.01 e in the median, and by about 0.3 e at most, in perchlorates, where our DFT code's match a calculation with all the electrons."}, "notes": ["Sites are numbered by element in the order of the structure's list, and are given only where an element's atoms differ by 0.05 e or more.", "A Bader charge is not an oxidation state: in a salt it's usually smaller, and in an alloy it also counts how the atoms share the space.", "Our own script averages the atoms' charges, and gives any maximum of the density on a bond between two like atoms of a non-metal or metalloid to those atoms.", "Electrons between the atoms, as in an electride, count as an atom's unless the density has a maximum there.", "The remaining notes are on the crystal's structure and ground state.", "r²SCAN can give a metal moments that are too large, or that the real one lacks, and can choose the wrong order."], "values": {"mean_charges_e": {"Fe": 0.52, "Ni": -0.15, "Zn": 0.31}, "charges_of_unlike_sites_e": {"Ni1": -0.11, "Ni2": -0.17, "Ni3": -0.16, "Ni4": -0.14}, "mean_basin_volumes_Å3": {"Fe": 10.1, "Ni": 11.1, "Zn": 10.5}}, "structure": {"cell": {"a": 3.524, "c": 10.518}, "sites": [["Fe", "2g", 0, 0, 0.3318], ["Ni", "1c", 0.5, 0.5, 0], ["Ni", "2e", 0, 0.5, 0.5], ["Ni", "2h", 0.5, 0.5, 0.3348], ["Ni", "4i", 0, 0.5, 0.1698], ["Zn", "1a", 0, 0, 0]], "relaxed_in": "r²SCAN", "starting_structure": "a calculated one from the Alexandria database"}, "ground_state": {"method": "r²SCAN", "program": "our DFT code", "energy_above_hull_meV_per_atom": 0, "magnetic_order": "ferromagnetic"}, "run_times": {"this_property": ["Our DFT code, r²SCAN single point with Bader charges (12 atoms, 726 k-points, spin-polarised): 55 s on 16 vCPUs (AMD EPYC)."]}}